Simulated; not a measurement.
{"formula": "MgRhGa", "space_group": "P-62m", "property": "electric field gradients and quadrupole couplings", "method": {"name": "r²SCAN", "program": "dft", "known_error": "In our tests on 74 crystals, 83 quadrupole couplings of various elements lay typically 10% from the measured ones, and within 25% four times in five, though small ones can be far off."}, "notes": ["The gradients are for atoms at rest. Vzz is the tensor's principal value of largest size. A coupling is the size of eQVzz/h, for the isotope's tabulated quadrupole moment Q (Stone, IAEA, INDC(NDS)-0833, 2021). A site's number counts its element's sites in the structure's order."], "caution": "Some of these results are doubtful; see the notes after them.", "structure": {"cell": {"a": 6.426, "c": 4.07}, "sites": [["Mg", "3f", 0.4251, 0, 0], ["Rh", "1a", 0, 0, 0], ["Rh", "2d", "1/3", "2/3", 0.5], ["Ga", "3g", 0.7529, 0, 0.5]], "relaxed_in": "r²SCAN", "starting_structure": "a calculated one from the Alexandria database"}, "values": {"sites": {"Mg": {"Vzz_1e21_V_per_m2": 0.92, "asymmetry": 0.02, "isotope": "25Mg", "quadrupole_coupling_size_MHz": 4.41, "highest_NQR_line_MHz": 1.32}, "Rh1": {"Vzz_1e21_V_per_m2": -5.09, "asymmetry": 0.0}, "Rh2": {"Vzz_1e21_V_per_m2": -2.77, "asymmetry": 0.0}, "Ga": {"Vzz_1e21_V_per_m2": -2.98, "asymmetry": 0.55, "Vzz_axis": "at right angles to c", "isotope": "69Ga", "quadrupole_coupling_size_MHz": 12.3, "highest_NQR_line_MHz": 6.46}}}, "ground_state": {"method": "r²SCAN", "program": "dft", "energy_above_hull_meV_per_atom": 78, "magnetic_order": "none"}, "notes_on_the_results": {"notes": ["By Löwdin's projections, Ga's p orbital along the axis of Vzz holds 0.82 electrons, and the two across it 0.84 each on average. These counts move charge from anions to cations, so they compare only between sites with like neighbours, and to about 0.03 electron. In our tests an imbalance of under 0.2 electron followed the gradient poorly.", "At Mg, Rh1 and Rh2, a coarser mesh of k-points may change the gradient by up to a quarter, or by 0.04 × 10²¹ V/m² where it is small."]}, "run_times": {"this_property": ["r²SCAN single point with electric field gradients (9 atoms, 3,380 k-points): 29 s on 16 vCPUs (Intel Xeon).", "r²SCAN single point with electric field gradients (9 atoms, 1,600 k-points): 50 s on 4 vCPUs (Intel Xeon).", "r²SCAN single point (9 atoms, 768 k-points): 63 s on 4 vCPUs (Intel Xeon).", "Together these used 15 vCPU-minutes."]}}